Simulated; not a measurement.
{"formula": "C26H32Cl4N4O2Pt", "space_group": "P-1", "property": "Bader charges", "method": {"name": "r²SCAN+rVV10, with Bader's analysis of the density", "program": "our DFT code", "known_error": "In our tests on over 100 crystals, our DFT code's and VASP's mean charges of an element differed by 0.01 e in the median, and by about 0.3 e at most, in perchlorates, where our DFT code's match a calculation with all the electrons."}, "notes": ["Sites are numbered by element in the order of the structure's list, and are given only where an element's atoms differ by 0.05 e or more.", "A Bader charge is not an oxidation state: in a salt it's usually smaller, and in an alloy it also counts how the atoms share the space.", "Our own script averages the atoms' charges, and gives any maximum of the density on a bond between two like atoms of a non-metal or metalloid to those atoms.", "The values leave out spin–orbit coupling."], "caution": "The crystal's structure or ground state is in some doubt; see the notes after the results.", "values": {"mean_charges_e": {"N": -0.88, "H": 0.04, "Pt": 1.21, "C": 0.17, "O": -0.8, "Cl": -0.43}, "charges_of_unlike_sites_e": {"N1": -1.18, "N2": -0.57, "H1": 0.04, "H2": 0.01, "H3": 0.03, "H4": 0.04, "H5": 0.1, "H6": 0.03, "H7": 0.03, "H8": 0.03, "H9": 0.01, "H10": 0.04, "H11": 0.03, "H12": 0.03, "H13": 0.11, "H14": 0.02, "H15": 0.03, "H16": 0.03, "C1": 0.02, "C2": -0.02, "C3": -0.05, "C4": 0.02, "C5": 1.03, "C6": -0.02, "C7": -0.02, "C8": 0.01, "C9": -0.02, "C10": 1.2, "C11": 0.0, "C12": 0.05, "C13": -0.01}, "mean_basin_volumes_Å3": {"N": 13.3, "H": 6.8, "Pt": 13.9, "C": 9.3, "O": 13.2, "Cl": 28.0}}, "structure": {"cell": {"a": 6.617, "b": 9.923, "c": 11.808, "alpha": 65.94, "beta": 80.79, "gamma": 74.85}, "sites": [["N", "2i", 0.1383, 0.1829, 0.9025], ["N", "2i", 0.249, 0.3762, 0.7486], ["H", "2i", 0.097, 0.8668, 0.6526], ["H", "2i", 0.1041, 0.4364, 0.0905], ["H", "2i", 0.1163, 0.67, 0.7277], ["H", "2i", 0.1789, 0.4411, 0.3571], ["H", "2i", 0.1648, 0.1528, 0.1461], ["H", "2i", 0.2114, 0.0877, 0.4602], ["H", "2i", 0.2288, 0.5891, 0.2157], ["H", "2i", 0.3016, 0.3306, 0.1967], ["H", "2i", 0.3314, 0.7379, 0.6361], ["H", "2i", 0.3447, 0.5925, 0.5044], ["H", "2i", 0.3718, 0.4283, 0.0389], ["H", "2i", 0.4046, 0.5157, 0.3345], ["H", "2i", 0.4289, 0.1505, 0.0927], ["H", "2i", 0.4494, 0.9645, 0.6441], ["H", "2i", 0.4634, 0.0755, 0.7263], ["H", "2i", 0.4673, 0.8632, 0.4337], ["Pt", "1a", 0, 0, 0], ["C", "2i", 0.078, 0.2523, 0.67], ["C", "2i", 0.0787, 0.7563, 0.5323], ["C", "2i", 0.1185, 0.1587, 0.5081], ["C", "2i", 0.1176, 0.6551, 0.3722], ["C", "2i", 0.1573, 0.2658, 0.7739], ["C", "2i", 0.1602, 0.7591, 0.6423], ["C", "2i", 0.1933, 0.6628, 0.4719], ["C", "2i", 0.2019, 0.1631, 0.6075], ["C", "2i", 0.2392, 0.5447, 0.3162], ["C", "2i", 0.2254, 0.2509, 0.9524], ["C", "2i", 0.2609, 0.3634, 0.1018], ["C", "2i", 0.2692, 0.2204, 0.0804], ["C", "2i", 0.4229, 0.0802, 0.6387], ["O", "2i", 0.291, 0.367, 0.8648], ["Cl", "2i", 0.1874, 0.8683, 0.8786], ["Cl", "2i", 0.2864, 0.8873, 0.1234]], "relaxed_in": "r²SCAN+rVV10", "starting_structure": "a measured one from the Crystallography Open Database"}, "ground_state": {"method": "r²SCAN+rVV10", "program": "our DFT code", "energy_above_hull_meV_per_atom": 245, "magnetic_order": "none"}, "notes_on_the_results": {"notes": ["The basins leave out 3% of the cell, where the density is under 0.001 electrons per bohr³.", "The remaining notes are on the crystal's structure and ground state.", "In our tests on crystals of molecules, so narrow a gap in r²SCAN+rVV10 was typically 25 to 40% narrower than HSE06's."]}, "run_times": {"this_property": ["Our DFT code, r²SCAN+rVV10 single point with Bader charges (69 atoms, 72 k-points): 61 s on 16 vCPUs (AMD EPYC)."]}}